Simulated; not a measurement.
{"formula": "Cr2AlC", "space_group": "P6_3/mmc", "property": "relaxed structure and ground state", "method": {"name": "LDA", "program": "dft", "in_general": "The crystal is relaxed with density functional theory in a plane-wave PAW code, using LDA, the local density approximation, with spin. DFT starts from a learned potential's guess (PET-MAD or PET-OMat) where that lies near the starting structure, and from the starting structure too where the guess goes far. A few collinear magnetic orders are tried wherever a moment survives, and the relaxation keeps the starting symmetry unless such an order lowers it. All this is at 0 K, for perfectly ordered crystals, without zero-point energy, spin–orbit coupling, a Hubbard U or long-range dispersion forces.", "caveats": ["Its PAW files were made for PBE, and in tests two programs' LDA formation energies typically differed by 0.01 eV per atom, and by 0.02 in oxides."]}, "structure": {"cell": {"a": 2.79, "c": 12.477}, "sites": [["Cr", "4f", "1/3", "2/3", 0.5848], ["Al", "2c", "1/3", "2/3", 0.25], ["C", "2a", 0, 0, 0]], "relaxed_in": "LDA", "starting_structure": "a calculated one from the Materials Project", "before_relaxation": {"space_group": "P6_3/mmc", "cell": {"a": 2.825, "c": 12.601}, "sites": [["Cr", "4f", "1/3", "2/3", 0.5851], ["Al", "2c", "1/3", "2/3", 0.25], ["C", "2a", 0, 0, 0]]}}, "values": {"volume_Å3_per_atom": 10.51, "density_g_per_cm3": 5.65, "formation_energy_eV_per_atom": -0.242, "band_gap_eV": 0.0, "magnetic_order": "none"}, "notes_on_the_results": {"notes": ["Relaxed Cr₂AlC: space group P6_3/mmc, 8 atoms in the primitive cell, 10.51 Å³ per atom, 5.65 g/cm³", "Neighbours: Cr has 3 C at 1.93 Å, 3 Al at 2.62 Å and 9 Cr (3 at 2.66 and 6 at 2.79 Å). Al has 6 Cr at 2.62 Å and 6 Al at 2.79 Å [anticuboctahedron]. C has 6 Cr at 1.93 Å [CCr₆ octahedron].", "Formation energy: −0.242 eV per atom, from bcc Cr (space group Im-3m), fcc Al (space group Fm-3m) and graphite (space group P6_3/mmc).", "Magnetism: no moments. No lower state came from starting with parallel or opposed spins.", "Band gap (LDA): none, so it is a metal. The density of states at the Fermi level, averaged over about 0.1 eV, is 0.70 per eV per atom."]}, "run_times": {"this_calculation": ["LDA single point, 19 runs: from 7 s (8 atoms, 588 k-points, light settings) to 23 s (16 atoms, 294 k-points, spin-polarised, light settings) on 4 vCPUs (Intel Xeon), summing to 4.4 min.", "LDA relaxation (8 atoms, 507 k-points, 8 steps): 17 s on 4 vCPUs (Intel Xeon).", "LDA relaxation, 2 runs (16 atoms, 180 k-points, spin-polarised): 9 s (8 steps) and 11 s (9 steps) on 16 vCPUs (AMD EPYC).", "LDA single point with band energies (8 atoms, 784 k-points, bands at 244 k-points): 13 s on 4 vCPUs (Intel Xeon).", "Together these used 25 vCPU-minutes."]}}